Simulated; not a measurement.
{"formula": "TbSb", "space_group": "Fm-3m", "property": "surface energy and work function", "of": {"face": "(1 1 1)", "termination": "half a plane of Sb, with Tb at 1.79 Å beneath it as cut"}, "method": {"name": "r²SCAN+rVV10 on a slab", "program": "our DFT code", "known_error": "In our r²SCAN tests, work functions were 0.2 eV too low on average and up to 0.7 (37 faces of 16 crystals), and five elements' mean surface energies within 21% of measurement; compounds' are untested."}, "notes": ["The surface stress is rough: in our test on one face of a metal, it went from 0.8 to 1.9 N/m with the mesh and the thickness.", "The cut leaves half of one plane on each side, and a face that ends in a whole plane can have very different values.", "The cut breaks 18.1 Tb–Sb (3.09 Å) bonds per nm², for the two new faces together.", "The slab is bare and stoichiometric. A learned potential (PET-OMat) chose its cut and starting positions, from which r²SCAN+rVV10 relaxed it. A reconstruction may have been missed, and no other thickness was tried.", "The values leave out spin–orbit coupling.", "The remaining notes are on the crystal's structure and ground state.", "Tb is calculated as trivalent, with its 4f electrons held in the core, so their moment and levels are left out. Its PAW file is pslibrary's, regenerated with an added f projector that was set by agreement with VASP.", "The ground state's values with spin–orbit coupling are our DFT code's without it, plus the changes that VASP finds in r²SCAN, since our DFT code can't add it with our PAW files that hold 4f electrons in the core."], "values": {"surface_energy_J_per_m2": 1.68, "work_function_eV": 5.09, "tensile_surface_stress_averaged_over_directions_N_per_m": -0.2, "outer_atoms_move_out_from_slab_middle_A": {"Sb": -0.03}}, "structure": {"cell": {"a": 6.185}, "sites": [["Tb", "4a", 0, 0, 0], ["Sb", "4b", 0.5, 0.5, 0.5]], "relaxed_in": "r²SCAN+rVV10", "starting_structure": "a measured one from the Crystallography Open Database", "slab": {"atoms": 16, "thickness_A": 14.3, "surface_cell": {"a": 4.37, "b": 7.57, "gamma": 90.0}}}, "ground_state": {"method": "r²SCAN+rVV10", "program": "our DFT code", "energy_above_hull_meV_per_atom": 0, "magnetic_order_without_4f_moments": "none"}, "notes_on_the_results": {"notes": ["Another cut of this face gives 1.64 J/m²."]}, "run_times": {"this_property": ["The learned potential PET-OMat, first guess at the structure, which DFT may not use (2 atoms): 9 s on 4 vCPUs (AMD EPYC).", "The learned potential PET-OMat, screening and relaxations of candidate slabs, 3 runs (at most 112 atoms): from 18 s (1 face) to 33 s (8 faces) on 16 vCPUs, summing to 69 s.", "Our DFT code, r²SCAN+rVV10 relaxation in a fixed cell, 5 runs (cell with vacuum): from 10 s (10 atoms, 81 k-points, 4 steps) to 47 s (28 atoms, 30 k-points, 4 steps) on 16 vCPUs (AMD EPYC), summing to 2.1 min.", "Our DFT code, r²SCAN+rVV10 single point, 5 runs: from 27 s (2 atoms, 3,549 k-points) to 76 s (4 atoms, 1,976 k-points) on 4 vCPUs (AMD EPYC), summing to 4.0 min.", "Our DFT code, r²SCAN+rVV10 single point, 4 runs (cell with vacuum): from 18 s (14 atoms, 117 k-points) to 48 s (16 atoms, 104 k-points) on 16 vCPUs (AMD EPYC), summing to 2.3 min.", "Together these used 1.8 vCPU-hours.", "These runs were for 5 cuts of its faces together."]}}